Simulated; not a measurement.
{"formula": "Ba2YGaTe5", "space_group": "Cmc2_1", "property": "relaxed structure and ground state", "method": {"name": "vdW-DF2", "program": "VASP 6.6.1", "in_general": "The crystal is relaxed with density functional theory in VASP, a plane-wave PAW code, using vdW-DF2, a nonlocal van der Waals functional, with spin. DFT starts from a learned potential's guess (PET-MAD or PET-OMat) where that lies near the starting structure, and from the starting structure too where the guess goes far. A few collinear magnetic orders are tried wherever a moment survives, and the relaxation keeps the starting symmetry unless such an order lowers it. All this is at 0 K, for perfectly ordered crystals, without zero-point energy, spin–orbit coupling or a Hubbard U. VASP gives the energies, forces and stresses, and our own optimiser moves the atoms and the cell, with the stress corrected for the finite cutoff.", "caveats": ["Spin–orbit coupling, which is left out, may narrow or close this gap. In our tests on 257 tellurides, pooled over methods from PBE and r²SCAN to hybrids and G₀W₀, it took 0.2 eV off the gap in the median, and up to 0.6."]}, "values": {"volume_Å3_per_atom": 39.44, "density_g_per_cm3": 5.01, "formation_energy_eV_per_atom": -1.381, "band_gap_eV": 0.28, "least_direct_gap_eV": 0.28, "magnetic_order": "none"}, "structure": {"cell": {"a": 4.624, "b": 20.997, "c": 14.624}, "sites": [["Ba", "4a", 0, 0.1204, 0], ["Ba", "4a", 0, 0.1289, 0.3616], ["Y", "4a", 0, 0.2058, 0.6606], ["Ga", "4a", 0, 0.4426, 0.2567], ["Te", "4a", 0, 0.0463, 0.6461], ["Te", "4a", 0, 0.2946, 0.0171], ["Te", "4a", 0, 0.3139, 0.3132], ["Te", "4a", 0, 0.3508, 0.6789], ["Te", "4a", 0, 0.4972, 0.9179]], "relaxed_in": "vdW-DF2", "starting_structure": "a measured one from the Crystallography Open Database", "before_relaxation": {"space_group": "Cmc2_1", "cell": {"a": 4.441, "b": 20.035, "c": 14.053}, "sites": [["Ba", "4a", 0, 0.1209, 0], ["Ba", "4a", 0, 0.1275, 0.3618], ["Y", "4a", 0, 0.2049, 0.6622], ["Ga", "4a", 0, 0.4413, 0.2583], ["Te", "4a", 0, 0.0449, 0.6501], ["Te", "4a", 0, 0.296, 0.0171], ["Te", "4a", 0, 0.3128, 0.3164], ["Te", "4a", 0, 0.3527, 0.6797], ["Te", "4a", 0, 0.4982, 0.919]]}}, "measured": ["Measured at 153 K: a = 4.441 Å, b = 20.035 Å and c = 14.053 Å (Yin et al., Inorganic Chemistry, 2012; COD 4330899). The relaxed volume is 13.6% larger. In the measured cell, the relaxed fractional coordinates put every atom within 0.05 Å of its measured place."], "notes_on_the_results": {"notes": ["Relaxed Ba₂YGaTe₅: space group Cmc2_1, 18 atoms in the primitive cell, 39.44 Å³ per atom, 5.01 g/cm³", "Neighbours: Ba1 has 8 Te at 3.54 to 4.10 Å. Ba2 has 7 Te at 3.56 to 3.95 Å [1 more Te at 4.51 Å]. Y has 6 Te at 3.06 to 3.35 Å [YTe₆ octahedron, angles 85 to 96°]. Ga has 4 Te (1 at 2.67 and 3 at 2.83 Å) [GaTe₄ tetrahedron, angles 101 to 118°]. Te1 has 2 Ga at 2.83 Å (110° apart), 1 Y at 3.35 Å and 1 Ba at 4.10 Å. Te2 has 2 Y at 3.12 Å (96° apart) and 3 Ba (2 at 3.62 and 1 at 3.67 Å). Te3 has 1 Ga at 2.83 Å, 2 Y at 3.24 Å and 3 Ba (2 at 3.84 and 1 at 3.95 Å). Te4 has 1 Y at 3.06 Å and 4 Ba (2 at 3.54 and 2 at 3.56 Å). Te5 has 1 Ga at 2.67 Å and 4 Ba (2 at 3.61 and 2 at 3.67 Å).", "Formation energy: −1.381 eV per atom, from bcc Ba (space group Im-3m), hcp Y (space group P6_3/mmc), α-Ga (space group Cmce) and trigonal Te (space group P3_121).", "Magnetism: no moments survive from a start with parallel spins.", "Band gap (vdW-DF2): 0.28 eV, direct, at Γ. Spin–orbit coupling, which is left out, may narrow or close this gap. In our tests on 257 tellurides, pooled over methods from PBE and r²SCAN to hybrids and G₀W₀, it took 0.2 eV off the gap in the median, and up to 0.6."]}, "run_times": {"this_calculation": ["VASP, vdW-DF2 single point, 2 runs (18 atoms): 1.9 min (10 k-points, spin-polarised, light settings) and 4.5 min (40 k-points) on 32 vCPUs (Intel Xeon).", "The learned potential PET-OMat, finite-difference Hessian to precondition DFT's relaxation, 2 runs (18 atoms): 8 to 9 s each on 4 vCPUs (Intel Xeon).", "VASP, vdW-DF2 relaxation, 2 runs (18 atoms): 19 min (40 k-points, 4 steps) and 32 min (20 k-points, 10 steps) on 32 vCPUs (AMD EPYC).", "VASP, vdW-DF2 single point with band energies (18 atoms, 40 k-points, bands at 82 k-points): 13 min on 32 vCPUs (AMD EPYC).", "Together these used 37 vCPU-hours."]}}